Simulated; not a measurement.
{"formula": "C28H18Cl6", "space_group": "P-1", "property": "effective masses", "method": {"name": "r²SCAN+rVV10 without spin–orbit coupling or phonons, as the bare bands' conductivity masses, averaged over each edge's carriers at 300 K", "program": "The DFT code and BoltzTraP2 26.3.1"}, "notes": ["A carrier's mass is the harmonic mean over directions.", "The distance to the next band is the least at one k-point, among the states within 0.1 eV of the edge.", "Values are capped at 50 mₑ. A heavier mass is only rough, and the interpolation's noise can make it far too light.", "Coordinates of k are in the reciprocal axes of the conventional cell.", "The remaining notes are on the crystal's structure and ground state.", "In a crystal of molecules, the gap in r²SCAN+rVV10 was typically 35 to 45% narrower than by G₀W₀ in our tests."], "values": {"electron_mass_mₑ": 4.3, "electron_masses_by_direction_mₑ": {"at 17° from a": 2.2, "at 13° from [1−10]": 5.6, "at 10° from the normal to the ab plane": 19}, "electron_density_of_states_mass_mₑ": 5.8, "effective_density_of_conduction_states_at_300_K_per_cm3": 3.5e+20, "conduction_bottom_at": "zone-boundary point k = (0.5, 0, −0.5)", "distance_to_the_next_conduction_band_eV": 0.02, "hole_mass_mₑ": 4.7, "hole_masses_by_direction_mₑ": {"at 3° from [01−1]": 1.7, "at 15° from a": 29, "at 18° from [1−1−1]": "over 50"}, "hole_density_of_states_mass_mₑ": 7.9, "effective_density_of_valence_states_at_300_K_per_cm3": 5.6e+20, "valence_top_at": "zone-boundary point k = (0.5, 0.5, 0.5)", "distance_to_the_next_valence_band_eV": 0.18}, "structure": {"cell": {"a": 7.666, "b": 9.055, "c": 10.222, "alpha": 66.94, "beta": 88.4, "gamma": 66.82}, "sites": [["C", "2i", -0.0006, 0.3555, 0.4244], ["C", "2i", 0.0322, 0.2068, 0.5505], ["C", "2i", 0.0678, 0.5123, 0.1797], ["C", "2i", 0.0749, 0.4892, 0.0408], ["C", "2i", 0.0995, 0.3439, 0.3103], ["C", "2i", 0.1685, 0.7638, 0.092], ["C", "2i", 0.169, 0.0446, 0.5622], ["C", "2i", 0.1996, 0.5958, 0.1947], ["C", "2i", 0.2324, 0.1788, 0.3236], ["C", "2i", 0.2677, 0.0289, 0.4492], ["C", "2i", 0.2849, 0.8454, 0.1006], ["C", "2i", 0.3512, 0.5102, 0.3068], ["C", "2i", 0.4351, 0.7566, 0.2139], ["C", "2i", 0.4699, 0.5895, 0.3167], ["H", "2i", 0.0454, 0.7834, 0.3608], ["H", "2i", 0.0541, 0.8307, 0.0017], ["H", "2i", 0.0788, 0.3929, 0.828], ["H", "2i", 0.1039, 0.5164, 0.5847], ["H", "2i", 0.2632, 0.974, 0.0192], ["H", "2i", 0.3127, 0.1654, 0.2369], ["H", "2i", 0.3728, 0.9013, 0.4593], ["H", "2i", 0.3793, 0.3791, 0.3869], ["H", "2i", 0.4099, 0.4797, 0.5976], ["Cl", "2i", 0.2209, 0.8587, 0.7219], ["Cl", "2i", 0.2991, 0.427, 0.9854], ["Cl", "2i", 0.4138, 0.146, 0.7745]], "relaxed_in": "r²SCAN+rVV10", "starting_structure": "a measured one from the Crystallography Open Database"}, "ground_state": {"method": "r²SCAN+rVV10", "program": "dft", "energy_above_hull_meV_per_atom": 193, "magnetic_order": "none"}, "notes_on_the_results": {"notes": ["Holes, whose edge lies at the zone-boundary point k = (0.5, 0.5, 0.5): 1.67 mₑ at 3° from [01−1], 28.9 at 15° from a and 270 at 18° from [1−1−1], with a harmonic mean of 4.71. Their density-of-states mass, with all bands and valleys, is 7.95 mₑ. At the edge's own wavevector, the next band lies 0.48 eV lower. Among the states within 0.1 eV of the edge, that vertical distance falls to about 0.18 eV."], "on_the_method": {"known_error": "We have no test on crystals of molecules or on bands as narrow as its electrons' and holes', whose masses depend strongly on the functional, and whose real carriers often hop as small polarons."}}, "run_times": {"this_property": ["r²SCAN+rVV10 single point with band energies, 5 runs (52 atoms, 18 k-points): from 25 s (bands at 284 k-points) to 59 s (bands at 320 k-points) on 16 vCPUs, summing to 3.1 min.", "BoltzTraP2, band interpolation and Boltzmann transport (52 atoms, 7 bands, 571 irreducible k-points): 7 s on 4 vCPUs (AMD EPYC).", "Together these used 50 vCPU-minutes."]}}